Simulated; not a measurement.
{"formula": "C13H16O3Si", "space_group": "Cc", "property": "orbital make-up of the electronic states", "method": {"name": "r²SCAN+rVV10, with Löwdin's projections of the states", "program": "our DFT code", "known_error": "In our tests on 61 crystals, our DFT code and VASP agreed within 0.05 eV on a centre and 1 point on a share nine times in ten, but another choice of orbitals often changes a share by 10 to 60% of itself, and typically moves a centre by 0.1 eV, or by 0.3 for an early metal's d and 0.7 for a metal's p."}, "notes": ["Our DFT code projects the states on free atoms' orbitals, made orthogonal by Löwdin's method, and our own script averages over energy, so counts and shares are approximate.", "A shell's centre is the mean energy of the middle 80% of its filled states, over all its element's atoms, and its marks are the means around their 10% and 90% points. Its count includes its share of the bonds, so a formally empty shell has one too.", "Energies are from the valence-band top, and states are counted down to −12 eV. A shell may have gaps between its marks, so its centre is a mean and needn't be a level. Weight in a distant band can pull a mark far out, and the centre too.", "The shares of the highest filled and the lowest empty state are means over any states that are degenerate with them. Those within 0.3 eV can differ, since a flatter band nearby can outweigh that state.", "The rest of the states lies in shells that aren't named, such as most elements' outer s, or in no orbital, as between the atoms.", "The remaining notes are on the crystal's structure and ground state.", "In a crystal of molecules, the gap in r²SCAN+rVV10 was typically 35 to 45% narrower than by G₀W₀ in our tests."], "caution": "Some of these results are doubtful; see the notes after them.", "values": {"filled_shells": {"H 1s": {"electrons_per_atom": 0.7, "centre_eV": -5.22, "lower_mark_eV": -10.3, "upper_mark_eV": -2.6}, "Si 3p": {"electrons_per_atom": 1.7, "centre_eV": -3.26, "lower_mark_eV": -10.2, "upper_mark_eV": -1.2}, "C 2p": {"electrons_per_atom": 2.9, "centre_eV": -4.66, "lower_mark_eV": -8.9, "upper_mark_eV": -1.2}, "O 2p": {"electrons_per_atom": 4.3, "centre_eV": -4.46, "lower_mark_eV": -8.4, "upper_mark_eV": -1.4}}, "shares_within_0.3_eV_of_the_valence_band_top_percent": {"C 2p": 79, "O 2p": 11, "Si 3p": 4, "H 1s": 4, "the rest": 2}, "shares_within_0.3_eV_of_the_conduction_band_bottom_percent": {"C 2p": 72, "O 2p": 18, "H 1s": 5, "Si 3p": 1, "the rest": 4}, "shares_of_the_highest_filled_state_percent": {"C 2p": 78, "O 2p": 10, "Si 3p": 5, "H 1s": 5, "the rest": 2}, "shares_of_the_lowest_empty_state_percent": {"C 2p": 72, "O 2p": 17, "H 1s": 5, "Si 3p": 1, "the rest": 4}}, "structure": {"cell": {"a": 17.086, "b": 7.327, "c": 12.512, "beta": 129.01}, "sites": [["H", "4a", 0, 0.0101, 0], ["H", "4a", -0.0036, 0.2968, 0.4957], ["H", "4a", 0.0244, 0.302, 0.3827], ["H", "4a", 0.1482, 0.2262, 0.335], ["H", "4a", 0.1772, 0.4433, 0.3054], ["H", "4a", 0.179, 0.0632, 0.7066], ["H", "4a", 0.2025, 0.2442, 0.2532], ["H", "4a", 0.2925, 0.3254, 0.976], ["H", "4a", 0.324, 0.2099, 0.1227], ["H", "4a", 0.3657, 0.0023, 0.4985], ["H", "4a", 0.3979, 0.3931, 0.7642], ["H", "4a", 0.3826, 0.3971, 0.435], ["H", "4a", 0.4148, 0.0971, 0.6589], ["H", "4a", 0.4646, 0.482, 0.6064], ["H", "4a", 0.452, 0.0952, 0.3587], ["H", "4a", 0.4708, 0.1006, 0.1518], ["Si", "4a", 0.0195, 0.3214, 0.0916], ["C", "4a", 0.0262, 0.4302, 0.958], ["C", "4a", 0.0448, 0.3612, 0.4778], ["C", "4a", 0.0993, 0.1663, 0.8997], ["C", "4a", 0.1056, 0.3398, 0.9615], ["C", "4a", 0.1487, 0.3072, 0.262], ["C", "4a", 0.1534, 0.3186, 0.5899], ["C", "4a", 0.2014, 0.4014, 0.0347], ["C", "4a", 0.2024, 0.1798, 0.6806], ["C", "4a", 0.2307, 0.4325, 0.6107], ["C", "4a", 0.2617, 0.2689, 1.0236], ["C", "4a", 0.3208, 0.3537, 0.7124], ["C", "4a", 0.4356, 0.0301, 0.6019], ["C", "4a", 0.4614, 0.4091, 0.5274], ["O", "4a", 0.0281, 0.0643, 0.8259], ["O", "4a", 0.1919, 0.1261, 0.9369], ["O", "4a", 0.305, 0.1996, 0.7565]], "relaxed_in": "r²SCAN+rVV10", "starting_structure": "a measured one from the Crystallography Open Database"}, "ground_state": {"method": "r²SCAN+rVV10", "program": "our DFT code", "energy_above_hull_meV_per_atom": 284, "magnetic_order": "none"}, "notes_on_the_results": {"notes": ["What a shell has below the lowest energy that is counted, as in the 2s bands of N, O and F, is left out, so its count can be short. That limit may run through a band here, so the marks and centres of H 1s and Si 3p may depend on it.", "The remaining notes are on the crystal's structure and ground state.", "Its volume ends 6% smaller than in the measured structure from which it began. The calculation leaves out thermal and zero-point expansion."]}, "run_times": {"this_property": ["Our DFT code, r²SCAN+rVV10 single point with density of states (66 atoms, 4×4×4 k-mesh, 9×9×9 k-mesh for the density of states): 7.2 min on 16 vCPUs (Intel Xeon)."]}}